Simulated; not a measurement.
{"material": "amorphous Ge₄₀Ga₂₅Se₃₅", "nominal_atomic_percent": {"Ga": 25.0, "Ge": 40.0, "Se": 35.0}, "how_its_cells_were_made": "A learned potential (a NEP) cooled 6 melts of about 100 atoms (starting temperature 1200 K) at 0.7 K/ps, under 0.3 GPa, and another, PET-MAD, annealed them. VASP, in r²SCAN+rVV10 without spin, then relaxed each glass's atoms and volume at 0 K. The melts were cooled under a load, which was chosen to bring six trial glasses near their measured densities. So fast a quench leaves more disorder than a real glass has, and the composition may really crystallise or unmix.", "cell": "Number 2 of 6. One cell's values scatter about the glass's.", "atoms_in_the_cell": {"Ga": 26, "Ge": 41, "Se": 36}, "structure": {"method": "A learned potential's quench, last relaxed in r²SCAN+rVV10 by our DFT code.", "cubic_cell_side_angstrom": 13.64, "positions_angstrom": {"Ga": [[3.59, 11.97, 12.65], [12.46, 4.46, 8.41], [2.89, 5.5, 11.68], [10.7, 11.7, 7.12], [10.01, 8.21, 5.42], [12.64, 0.77, 8.29], [12.3, 5.37, 2.89], [6.54, 2.84, 1.68], [12.43, 1.29, 3.43], [11.2, 8.25, 7.51], [1.08, 6.94, 10.83], [9.69, 1.43, 13.25], [5.96, 9.13, 10.82], [2.01, 9.11, 6.49], [6.66, 6.96, 11.82], [6.73, 11.89, 7.97], [8.89, 5.74, 7.5], [12.23, 7.84, 13.51], [7.75, 12.36, 4.31], [4.08, 11.67, 3.03], [9.41, 5.35, 0.43], [0.41, 2.59, 11.47], [13.62, 8.51, 3.27], [13.1, 10.19, 9.51], [6.52, 3.68, 11.42], [0.59, 12.82, 1.74]], "Ge": [[10.66, 10.83, 2.22], [7.23, 10.2, 0.84], [11.61, 9.61, 4.06], [8.07, 0.95, 1.39], [4.89, 4.85, 7.15], [2.42, 4.82, 6.97], [13.62, 0.16, 11.88], [13.16, 4.15, 13.15], [0.51, 5.31, 1.4], [7.42, 5.17, 1.75], [8.33, 10.52, 2.9], [10.81, 9.84, 13.6], [5.41, 7.32, 7.34], [1.72, 2.74, 5.8], [5.63, 9.03, 5.45], [6.87, 12.61, 0.42], [5.84, 6.53, 0.46], [5.14, 2.72, 3.76], [3.59, 6.46, 3.76], [11.81, 13.0, 1.93], [3.96, 4.99, 0.15], [2.65, 2.79, 3.51], [13.15, 1.62, 5.93], [5.23, 8.84, 1.08], [5.0, 1.04, 5.58], [6.08, 3.03, 8.69], [4.16, 8.89, 3.4], [2.03, 6.75, 5.58], [1.06, 5.29, 8.91], [1.9, 9.72, 4.11], [6.59, 13.18, 11.65], [2.69, 4.84, 2.21], [5.39, 5.02, 4.74], [10.9, 3.46, 0.31], [7.83, 8.64, 4.42], [9.42, 1.99, 6.53], [4.86, 11.0, 6.72], [7.41, 6.22, 3.92], [11.49, 13.48, 13.13], [2.95, 10.6, 8.21], [5.42, 12.4, 4.84]], "Se": [[8.05, 1.47, 11.23], [13.59, 8.58, 7.76], [8.53, 3.54, 8.41], [4.51, 12.99, 1.03], [12.47, 6.08, 11.82], [0.75, 7.72, 1.0], [0.23, 12.71, 9.63], [8.46, 5.3, 11.64], [1.22, 12.04, 13.13], [1.81, 12.15, 3.72], [4.02, 9.56, 12.63], [3.05, 1.08, 6.93], [10.69, 11.57, 12.01], [5.08, 5.57, 10.47], [8.5, 11.19, 6.4], [4.18, 8.6, 9.12], [12.37, 11.51, 5.48], [4.34, 13.4, 10.89], [8.66, 8.85, 13.11], [13.26, 6.55, 4.85], [8.79, 0.78, 3.7], [5.08, 2.87, 13.29], [10.81, 6.23, 8.88], [12.11, 2.56, 9.95], [10.79, 7.01, 1.83], [9.45, 5.63, 5.13], [6.7, 0.85, 7.37], [10.71, 10.13, 9.05], [2.24, 3.5, 10.23], [10.3, 0.17, 8.23], [11.67, 3.51, 6.31], [7.6, 7.6, 8.23], [0.6, 9.24, 11.34], [0.96, 1.69, 2.02], [11.02, 3.28, 2.8], [7.4, 11.28, 10.28]]}}, "density": {"method": "The volume that VASP's r²SCAN+rVV10 gave after the learned potential's quench.", "known_error": "It was about 4% under the measured density in 32 chalcogenide glasses and films.", "g_per_cm3": 5.0}, "thermal_conductivity": {"method": "Calculated by the harmonic theory of Allen and Feldman, in r²SCAN+rVV10 without spin, by our plane-wave PAW DFT code. That relaxed the cell's atoms again at its volume, to 0.003 eV/Å, and found its force constants by perturbation theory, at 420 eV and Γ. They were interpolated to 4×4×4 wavevectors, with the long-ranged forces of the Born charges. A mode's diffusivity sums its couplings to the others by the heat flux, and we gave that sum's delta function a Gaussian's standard deviation of 0.51 meV, which is four spacings of the lower half of the modes. The modes have Bose–Einstein statistics, and the structure is frozen at every temperature. Anharmonicity, the long free paths of sound waves, any electrons' heat and a film's interfaces are left out.", "known_error": "It usually reads low, and it failed its check on changes. For about 35 chalcogenide glasses and films at room temperature, it gave a median of about 0.75 of the measured value, and 0.6 to 1.15 for eight in ten. Most bulk selenides read about 0.7, as did Ge₂Sb₂Te₅, the best-measured film, while one laboratory's films and two Te-rich glasses mostly read high. It followed the changes among bulk Ge–Ga–Se glasses, but among like tellurides it did worse than assuming none. Other temperatures are unchecked, and many such glasses soften or crystallise below 600 K.", "at_300_k_w_per_m_k": 0.28, "along_x_y_and_z_at_300_k_w_per_m_k": [0.271, 0.299, 0.27], "by_temperature_w_per_m_k": {"100 K": 0.234, "150 K": 0.26, "200 K": 0.271, "250 K": 0.277, "300 K": 0.28, "400 K": 0.284, "500 K": 0.285, "600 K": 0.286}}, "dielectric_response": {"method": "Perturbation theory in r²SCAN+rVV10 by our DFT code, on one shifted k-point, with the ions' part from the harmonic modes at Γ. One soft mode can dominate that part in a cell.", "known_error": "These weren't checked against measurements, and defect levels in a quenched cell's gap can inflate them. In 99 chalcogenide cells the electronic constant was a median 6% above that of a method in VASP, and the static one 9%. In this cell, the program warned that the k-points may be too few for this response.", "electronic_dielectric_constant": 13.7, "static_dielectric_constant": 21.1, "mean_born_charges_e": {"Ga": 2.28, "Ge": 0.49, "Se": -2.2}}, "run_times": ["r²SCAN+rVV10 relaxation, perturbation theory with a field and Allen–Feldman sums in our DFT code (103 atoms): 3,236 s on 16 vCPUs (AMD EPYC)."]}